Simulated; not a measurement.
{"pair": "Kr–Tc", "atomic_numbers": [36, 43], "series": ["Short-range repulsion between Kr and another atom", "Short-range repulsion between Tc and another atom"], "about": "The energy of two neutral atoms as they're pushed together, over that of the separate atoms in the same method. It sets how an ion scatters and slows in plasma etching, sputtering and implantation. Each value is that of the lowest electronic state found with the nuclei at rest. A real collision can be too fast to stay in that state, and can eject electrons, and in a solid the neighbours change the last few eV.", "method": "All-electron calculations in PySCF, spin-unrestricted, with scalar relativity (spin-free X2C), Gaussian nuclei, density fitting and no spin–orbit coupling. The basis is Dyall's uncontracted all-electron triple-zeta one, to which we added even-tempered diffuse functions, and d and f functions in its gaps. It has no counterpoise correction. Of the functionals, r²SCAN is the main one, and only ωB97M-V has a term for dispersion.", "search": "At each distance r²SCAN searched the spins and the numbers of filled σ, π, δ and φ orbitals, in the like double-zeta basis, with real orbitals and the symmetry C2v. It moved one electron at a time, tried the neighbouring distances' configurations and orbitals, and tried opposite spins on the two atoms. The other methods ranked up to twelve of its configurations within 2 eV of its lowest, in that basis. Its own lowest few and each of theirs were then run in the triple-zeta basis, where each method gives its lowest. They all start from r²SCAN's orbitals, so they can miss a state that it puts higher or lacks, as where Hartree–Fock would part the two spins further, or slide into another of the same symmetry. No solution's stability was tested, so one may be a saddle point, and too high. For each free atom, up to eight within 2 eV were run in every method. A d-block atom was also run from every high-spin filling of its s and d orbitals, and of their hybrids. Under about 100 eV, Hartree–Fock then made a like search of its own for the pair, and gives the lower of its two results. MP2 and CCSD(T) weren't run on that search's states. Since r²SCAN doesn't keep Tc's d⁵s², every method, with MP2 and CCSD(T), was also run under about 15 eV from the free atoms' Hartree–Fock orbitals, with Tc in that state and any spins opposed, and gives its lowest result.", "correlated_methods": "CCSD(T) is unrestricted MP2 in the triple-zeta basis, plus the difference between CCSD(T) and MP2 in the double-zeta one, without its highest empty orbitals. For the pair it's the lowest over the configurations that are lowest in r²SCAN, ωB97M-V or MP2. A run with an amplitude over 0.6 has broken down, and isn't counted, for the pair or for an atom. CCSD(T) also needs the same Hartree–Fock determinant in both bases. So under 100 eV it isn't given where a jump in the difference between their MP2 correlation energies suggests otherwise, as at about 0.2% of points. MP2 and CCSD(T) correlate the outer 33 of the 79 electrons, and are given only at distances where a gap still lies between those and the rest. In MP2 tests of four heavy pairs that freeze shallow shells, that raised the repulsion by up to 4% at 20 to 110 eV, and by up to 16% at a few eV.", "formulas": "ZBL, Kr–C and Molière aren't calculations of this pair. They're the general screened Coulomb formulas that simulators of sputtering and implantation use, with the last two on Firsov's screening length, as in SDTrimSP's manual (Mutzke et al., report IPP 2019-02).", "numerical_checks": "A sample of 89 pairs was searched again, about twice as widely. Atoms with open d shells are the hardest to search, and there is one such atom in 39 of those pairs, and two in 14. Of the sample's 1845 distances, the second search was over 0.05 eV lower at 5 (at worst by 0.08 eV, for Mg–La at 2.2 Å, or 4% of its energy of 2.11 eV), and the first at 4 (at worst by 0.12 eV, for Br–Zr at 2 Å, or 7.1% of its energy of -1.67 eV). At 24 test geometries of 12 pairs, a much finer grid, exact integrals on the same density, and dropping fewer nearly dependent functions each moved r²SCAN's repulsion by at most 0.004 eV, and at most 0.7%.", "lab_check": "This sort of pair hasn't been checked against measurements, which we have only for pairs of noble gases. Pairs of noble gases missed our check against 26 curves of 14 pairs, which were fitted to the scattering of fast beams between 1954 and 1974, and mostly come from one review (Leonas, Sov. Phys. Usp. 15, 266 (1973)). At the middles of those curves, from 0.4 to 78 eV, r²SCAN's closest approach is off by a mean 5.4% (the mark was 5%, the signed mean is +3.7% and the worst 13%), CCSD(T)'s by 5.4% and the ZBL formula's by 9.7%. In its changes between pairs, of a mean 0.61 Å, r²SCAN is off by 21% (the mark was a third), with the right sign in 219 of the 222 over 0.1 Å.", "doubts": ["Some of these results are doubtful; see the notes after them."], "free_atoms_in_r²SCAN": {"Kr": {"spin": 0, "highest_filled_level_eV": -9.65}, "Tc": {"spin": 5, "highest_filled_level_eV": -3.62}}, "energies_eV": [{"distance_Å": 0.3, "r²SCAN": 9580.4, "LDA": 9555.7, "PBE0": 9574.6, "ωB97M-V": 9580.2, "Hartree–Fock": 9595.0, "ZBL": 9696.5, "Kr–C": 9345.1, "Molière": 9855.1}, {"distance_Å": 0.35, "r²SCAN": 6405.5, "LDA": 6385.7, "PBE0": 6400.9, "ωB97M-V": 6405.6, "Hartree–Fock": 6416.6, "ZBL": 6511.1, "Kr–C": 6278.4, "Molière": 6917.7}, {"distance_Å": 0.4, "r²SCAN": 4507.8, "LDA": 4491.2, "PBE0": 4504.1, "ωB97M-V": 4508.0, "Hartree–Fock": 4517.6, "ZBL": 4524.3, "Kr–C": 4354.1, "Molière": 5009.2}, {"distance_Å": 0.45, "r²SCAN": 3256.7, "LDA": 3243.2, "PBE0": 3254.7, "ωB97M-V": 3257.4, "Hartree–Fock": 3268.8, "MP2": 3260.6, "CCSD(T)": 3262.5, "ZBL": 3231.1, "Kr–C": 3097.8, "Molière": 3708.8}, {"distance_Å": 0.5, "r²SCAN": 2322.1, "LDA": 2311.5, "PBE0": 2320.2, "ωB97M-V": 2322.3, "Hartree–Fock": 2329.1, "MP2": 2323.0, "CCSD(T)": 2324.5, "ZBL": 2359.6, "Kr–C": 2251.3, "Molière": 2791.2}, {"distance_Å": 0.6, "r²SCAN": 1263.4, "LDA": 1255.6, "PBE0": 1262.4, "ωB97M-V": 1263.8, "Hartree–Fock": 1269.4, "MP2": 1262.9, "CCSD(T)": 1264.4, "ZBL": 1325.9, "Kr–C": 1251.3, "Molière": 1636.5}, {"distance_Å": 0.7, "r²SCAN": 751.9, "LDA": 745.6, "PBE0": 751.3, "ωB97M-V": 752.3, "Hartree–Fock": 758.0, "MP2": 751.5, "CCSD(T)": 753.0, "ZBL": 785.1, "Kr–C": 733.1, "Molière": 990.5}, {"distance_Å": 0.8, "r²SCAN": 471.5, "LDA": 466.0, "PBE0": 470.9, "ωB97M-V": 471.7, "Hartree–Fock": 477.4, "MP2": 471.1, "CCSD(T)": 472.6, "ZBL": 483.4, "Kr–C": 446.6, "Molière": 612.8}, {"distance_Å": 0.9, "r²SCAN": 301.1, "LDA": 296.2, "PBE0": 300.7, "ωB97M-V": 301.4, "Hartree–Fock": 307.2, "MP2": 300.7, "CCSD(T)": 302.3, "ZBL": 306.8, "Kr–C": 280.0, "Molière": 385.3}, {"distance_Å": 1.0, "r²SCAN": 192.9, "LDA": 188.6, "PBE0": 192.7, "ωB97M-V": 193.4, "Hartree–Fock": 199.7, "MP2": 192.0, "CCSD(T)": 194.1, "ZBL": 199.7, "Kr–C": 179.4, "Molière": 245.3}, {"distance_Å": 1.1, "r²SCAN": 124.4, "LDA": 120.7, "PBE0": 124.1, "ωB97M-V": 125.0, "Hartree–Fock": 130.6, "MP2": 123.6, "CCSD(T)": 125.4, "ZBL": 132.8, "Kr–C": 116.8, "Molière": 157.8}, {"distance_Å": 1.2, "r²SCAN": 81.56, "LDA": 78.04, "PBE0": 81.28, "ωB97M-V": 81.98, "Hartree–Fock": 87.46, "MP2": 80.59, "CCSD(T)": 82.28, "ZBL": 90.07, "Kr–C": 77.04, "Molière": 102.4}, {"distance_Å": 1.3, "r²SCAN": 54.04, "LDA": 51.04, "PBE0": 53.86, "ωB97M-V": 54.51, "Hartree–Fock": 59.19, "MP2": 53.3, "CCSD(T)": 54.8, "ZBL": 62.15, "Kr–C": 51.31, "Molière": 66.85}, {"distance_Å": 1.4, "r²SCAN": 35.91, "LDA": 33.46, "PBE0": 35.75, "ωB97M-V": 36.34, "Hartree–Fock": 40.7, "MP2": 35.57, "CCSD(T)": 36.68, "ZBL": 43.58, "Kr–C": 34.45, "Molière": 43.92}, {"distance_Å": 1.5, "r²SCAN": 24.02, "LDA": 21.83, "PBE0": 23.89, "ωB97M-V": 24.39, "Hartree–Fock": 28.45, "MP2": 23.75, "CCSD(T)": 24.72, "ZBL": 31.01, "Kr–C": 23.27, "Molière": 29.0}, {"distance_Å": 1.6, "r²SCAN": 16.14, "LDA": 14.18, "PBE0": 16.02, "ωB97M-V": 16.44, "Hartree–Fock": 20.2, "MP2": 15.94, "CCSD(T)": 16.78, "ZBL": 22.36, "Kr–C": 15.81, "Molière": 19.24}, {"distance_Å": 1.8, "r²SCAN": 7.426, "LDA": 5.848, "PBE0": 7.334, "ωB97M-V": 7.51, "Hartree–Fock": 10.37, "MP2": 7.345, "CCSD(T)": 7.952, "ZBL": 12.05, "Kr–C": 7.387, "Molière": 8.561}, {"distance_Å": 2.0, "r²SCAN": 3.686, "LDA": 2.238, "PBE0": 3.47, "ωB97M-V": 3.48, "Hartree–Fock": 5.468, "MP2": 3.796, "CCSD(T)": 4.102, "ZBL": 6.752, "Kr–C": 3.499, "Molière": 3.857}, {"distance_Å": 2.2, "r²SCAN": 1.814, "LDA": 0.929, "PBE0": 1.777, "ωB97M-V": 1.838, "Hartree–Fock": 3.093, "MP2": 1.851, "CCSD(T)": 2.069, "ZBL": 3.903, "Kr–C": 1.675, "Molière": 1.756}, {"distance_Å": 2.4, "r²SCAN": 0.851, "LDA": 0.312, "PBE0": 0.854, "ωB97M-V": 0.945, "Hartree–Fock": 1.901, "MP2": 1.028, "CCSD(T)": 1.128, "ZBL": 2.311, "Kr–C": 0.808, "Molière": 0.806}, {"distance_Å": 2.6, "r²SCAN": 0.399, "LDA": 0.003, "PBE0": 0.422, "ωB97M-V": 0.515, "Hartree–Fock": 1.25, "MP2": 0.641, "CCSD(T)": 0.678, "ZBL": 1.393, "Kr–C": 0.393, "Molière": 0.372}, {"distance_Å": 2.8, "r²SCAN": 0.184, "LDA": -0.109, "PBE0": 0.214, "ωB97M-V": 0.317, "Hartree–Fock": 0.854, "MP2": 0.409, "CCSD(T)": 0.436, "ZBL": 0.852, "Kr–C": 0.192, "Molière": 0.173}, {"distance_Å": 3.0, "r²SCAN": 0.079, "LDA": -0.138, "PBE0": 0.11, "ωB97M-V": 0.217, "Hartree–Fock": 0.589, "MP2": 0.251, "CCSD(T)": 0.282, "ZBL": 0.526, "Kr–C": 0.094, "Molière": 0.081}], "closest_approach": {"about": "The turning point of a head-on collision with that energy in the centre-of-mass frame, by interpolating each method's energies.", "values": [{"energy_eV": 1, "distance_Å": {"r²SCAN": 2.357, "LDA": 2.184, "PBE0": 2.357, "ωB97M-V": 2.382, "Hartree–Fock": 2.716, "MP2": 2.41, "CCSD(T)": 2.444, "ZBL": 2.734, "Kr–C": 2.341, "Molière": 2.344}, "formulas'_errors_in_%_of_r²SCAN's_distance": {"ZBL": 16.0, "Kr–C": -0.7, "Molière": -0.6}, "of_the_methods_but_Hartree–Fock": {"spread_in_%_of_r²SCAN's_distance": 11.0, "against_ZBL": "all stop the atoms closer together"}}, {"energy_eV": 3, "distance_Å": {"r²SCAN": 2.059, "LDA": 1.938, "PBE0": 2.042, "ωB97M-V": 2.044, "Hartree–Fock": 2.212, "MP2": 2.065, "CCSD(T)": 2.091, "ZBL": 2.299, "Kr–C": 2.042, "Molière": 2.064}, "formulas'_errors_in_%_of_r²SCAN's_distance": {"ZBL": 11.7, "Kr–C": -0.8, "Molière": 0.2}, "of_the_methods_but_Hartree–Fock": {"spread_in_%_of_r²SCAN's_distance": 7.4, "against_ZBL": "all stop the atoms closer together"}}, {"energy_eV": 10, "distance_Å": {"r²SCAN": 1.721, "LDA": 1.68, "PBE0": 1.72, "ωB97M-V": 1.726, "Hartree–Fock": 1.811, "MP2": 1.717, "CCSD(T)": 1.736, "ZBL": 1.863, "Kr–C": 1.72, "Molière": 1.761}, "formulas'_errors_in_%_of_r²SCAN's_distance": {"ZBL": 8.2, "Kr–C": -0.1, "Molière": 2.3}, "of_the_methods_but_Hartree–Fock": {"spread_in_%_of_r²SCAN's_distance": 3.3, "against_ZBL": "all stop the atoms closer together"}}, {"energy_eV": 30, "distance_Å": {"r²SCAN": 1.445, "LDA": 1.426, "PBE0": 1.443, "ωB97M-V": 1.448, "Hartree–Fock": 1.485, "MP2": 1.442, "CCSD(T)": 1.451, "ZBL": 1.51, "Kr–C": 1.435, "Molière": 1.492}, "formulas'_errors_in_%_of_r²SCAN's_distance": {"ZBL": 4.5, "Kr–C": -0.7, "Molière": 3.3}, "of_the_methods_but_Hartree–Fock": {"spread_in_%_of_r²SCAN's_distance": 1.7, "against_ZBL": "all stop the atoms closer together"}}, {"energy_eV": 100, "distance_Å": {"r²SCAN": 1.151, "LDA": 1.143, "PBE0": 1.151, "ωB97M-V": 1.152, "Hartree–Fock": 1.166, "MP2": 1.149, "CCSD(T)": 1.153, "ZBL": 1.173, "Kr–C": 1.137, "Molière": 1.205}, "formulas'_errors_in_%_of_r²SCAN's_distance": {"ZBL": 1.9, "Kr–C": -1.2, "Molière": 4.7}, "of_the_methods_but_Hartree–Fock": {"spread_in_%_of_r²SCAN's_distance": 0.9, "against_ZBL": "all stop the atoms closer together"}}, {"energy_eV": 300, "distance_Å": {"r²SCAN": 0.901, "LDA": 0.897, "PBE0": 0.901, "ωB97M-V": 0.901, "Hartree–Fock": 0.905, "MP2": 0.901, "CCSD(T)": 0.902, "ZBL": 0.905, "Kr–C": 0.885, "Molière": 0.955}, "formulas'_errors_in_%_of_r²SCAN's_distance": {"ZBL": 0.5, "Kr–C": -1.8, "Molière": 6.0}, "of_the_methods_but_Hartree–Fock": {"spread_in_%_of_r²SCAN's_distance": 0.5, "against_ZBL": "all stop the atoms closer together"}}, {"energy_eV": 1000, "distance_Å": {"r²SCAN": 0.643, "LDA": 0.642, "PBE0": 0.643, "ωB97M-V": 0.643, "Hartree–Fock": 0.645, "MP2": 0.643, "CCSD(T)": 0.644, "ZBL": 0.653, "Kr–C": 0.641, "Molière": 0.698}, "formulas'_errors_in_%_of_r²SCAN's_distance": {"ZBL": 1.5, "Kr–C": -0.4, "Molière": 8.5}, "of_the_methods_but_Hartree–Fock": {"spread_in_%_of_r²SCAN's_distance": 0.2, "against_ZBL": "all stop the atoms closer together"}}, {"energy_eV": 3000, "distance_Å": {"r²SCAN": 0.4622, "LDA": 0.4616, "PBE0": 0.4621, "ωB97M-V": 0.4622, "Hartree–Fock": 0.4627, "MP2": 0.4619, "CCSD(T)": 0.462, "ZBL": 0.4615, "Kr–C": 0.4549, "Molière": 0.4871}, "formulas'_errors_in_%_of_r²SCAN's_distance": {"ZBL": -0.2, "Kr–C": -1.6, "Molière": 5.4}, "of_the_methods_but_Hartree–Fock": {"spread_in_%_of_r²SCAN's_distance": 0.1, "against_ZBL": "all stop the atoms farther apart"}}]}, "momentum_transfer_cross_section": {"about": "The classical scattering integral of 1 − cos θ over the impact area, at that energy in the centre-of-mass frame, by our own quadrature. A calculated curve counts only where it's positive, so the pair's attraction is left out. The nuclear stopping is the energy that the moving atom loses to one at rest, integrated over the impact area, and so is that area times half its loss in a head-on collision. It's for the elements' mean masses, and leaves out electronic stopping.", "values": [{"energy_eV": 100, "area_Å²": {"r²SCAN": 4.78, "LDA": 4.71, "PBE0": 4.78, "ωB97M-V": 4.8, "MP2": 4.76, "CCSD(T)": 4.8, "ZBL": 5.03, "Kr–C": 4.69, "Molière": 5.19}, "formulas'_errors_in_%_of_r²SCAN's_area": {"ZBL": 5.1, "Kr–C": -2.0, "Molière": 8.5}, "nuclear_stopping": {"Kr on Tc": {"energy_in_the_laboratory_eV": 186, "eV_Å²": {"r²SCAN": 441.0, "ZBL": 464.0}}, "Tc on Kr": {"energy_in_the_laboratory_eV": 217, "eV_Å²": {"r²SCAN": 516.0, "ZBL": 542.0}}}}, {"energy_eV": 300, "area_Å²": {"r²SCAN": 3.02, "LDA": 3.0, "PBE0": 3.02, "ωB97M-V": 3.03, "MP2": 3.01, "CCSD(T)": 3.03, "ZBL": 3.07, "Kr–C": 2.92, "Molière": 3.36}, "formulas'_errors_in_%_of_r²SCAN's_area": {"ZBL": 1.5, "Kr–C": -3.2, "Molière": 11.3}, "nuclear_stopping": {"Kr on Tc": {"energy_in_the_laboratory_eV": 557, "eV_Å²": {"r²SCAN": 836.0, "ZBL": 849.0}}, "Tc on Kr": {"energy_in_the_laboratory_eV": 651, "eV_Å²": {"r²SCAN": 977.0, "ZBL": 991.0}}}}, {"energy_eV": 1000, "area_Å²": {"r²SCAN": 1.63, "LDA": 1.62, "PBE0": 1.63, "ωB97M-V": 1.63, "MP2": 1.63, "CCSD(T)": 1.63, "ZBL": 1.66, "Kr–C": 1.59, "Molière": 1.89}, "formulas'_errors_in_%_of_r²SCAN's_area": {"ZBL": 1.6, "Kr–C": -2.1, "Molière": 15.9}, "nuclear_stopping": {"Kr on Tc": {"energy_in_the_laboratory_eV": 1856, "eV_Å²": {"r²SCAN": 1500.0, "ZBL": 1530.0}}, "Tc on Kr": {"energy_in_the_laboratory_eV": 2168, "eV_Å²": {"r²SCAN": 1760.0, "ZBL": 1780.0}}}}, {"energy_eV": 3000, "area_Å²": {"r²SCAN": 0.849, "LDA": 0.847, "PBE0": 0.849, "ωB97M-V": 0.849, "MP2": 0.849, "CCSD(T)": 0.85, "ZBL": 0.863, "Kr–C": 0.837, "Molière": 0.982}, "formulas'_errors_in_%_of_r²SCAN's_area": {"ZBL": 1.6, "Kr–C": -1.5, "Molière": 15.6}, "nuclear_stopping": {"Kr on Tc": {"energy_in_the_laboratory_eV": 5568, "eV_Å²": {"r²SCAN": 2350.0, "ZBL": 2390.0}}, "Tc on Kr": {"energy_in_the_laboratory_eV": 6505, "eV_Å²": {"r²SCAN": 2750.0, "ZBL": 2790.0}}}}]}, "electronic_states": {"about": "In r²SCAN. The screening is the energy as a share of the bare nuclei's repulsion. The spin is the excess of electrons with one spin over those with the other, or 2S. Where S² is well over S(S + 1), the determinant mixes several spin states, and its spin needn't be the true ground state's. Other methods' spins are given where their lowest configuration's differs. A dipole is positive if the second atom's end is. The next configuration's energy is over the lowest's, and is given only where one that was run lies within 1 eV. It has to differ in its numbers of σ, π, δ or φ electrons, or of doubly filled orbitals.", "values": [{"distance_Å": 0.3, "screening": 0.129, "electrons": "30 σ, 36 π, 12 δ, 1 φ", "spin": 1, "S²": 0.75, "highest_filled_level_eV": -4.71, "dipole_D": -1.87, "next_configuration_eV": 0.81, "starts_tried": 8}, {"distance_Å": 0.35, "screening": 0.101, "electrons": "30 σ, 36 π, 12 δ, 1 φ", "spin": 1, "S²": 0.75, "highest_filled_level_eV": -1.0, "dipole_D": -2.31, "starts_tried": 11}, {"distance_Å": 0.4, "screening": 0.0809, "electrons": "31 σ, 36 π, 12 δ", "spin": 1, "S²": 0.75, "highest_filled_level_eV": -2.32, "dipole_D": 4.48, "starts_tried": 8}, {"distance_Å": 0.45, "screening": 0.0657, "electrons": "31 σ, 36 π, 12 δ", "spin": 1, "S²": 0.76, "highest_filled_level_eV": -5.22, "dipole_D": -0.17, "starts_tried": 7}, {"distance_Å": 0.5, "screening": 0.0521, "electrons": "31 σ, 36 π, 12 δ", "spin": 1, "S²": 0.76, "highest_filled_level_eV": -5.45, "dipole_D": -0.54, "next_configuration_eV": 0.2, "starts_tried": 6}, {"distance_Å": 0.6, "screening": 0.034, "electrons": "32 σ, 35 π, 12 δ", "spin": 1, "S²": 0.76, "highest_filled_level_eV": -4.83, "dipole_D": -1.53, "starts_tried": 9}, {"distance_Å": 0.7, "screening": 0.0236, "electrons": "32 σ, 35 π, 12 δ", "spin": 1, "S²": 0.76, "highest_filled_level_eV": -4.93, "dipole_D": -1.82, "next_configuration_eV": 0.83, "starts_tried": 9}, {"distance_Å": 0.8, "screening": 0.0169, "electrons": "32 σ, 35 π, 12 δ", "spin": 1, "S²": 0.75, "highest_filled_level_eV": -5.24, "dipole_D": -1.64, "next_configuration_eV": 0.01, "starts_tried": 11}, {"distance_Å": 0.9, "screening": 0.0122, "electrons": "32 σ, 35 π, 12 δ", "spin": 1, "S²": 0.75, "highest_filled_level_eV": -5.09, "dipole_D": -0.55, "next_configuration_eV": 0.15, "starts_tried": 13}, {"distance_Å": 1.0, "screening": 0.00865, "electrons": "33 σ, 34 π, 12 δ", "spin": 3, "S²": 3.76, "highest_filled_level_eV": -4.58, "dipole_D": -1.35, "spin_in_other_methods": {"ωB97M-V": 1, "Hartree–Fock": 1, "CCSD(T)": 1}, "next_configuration_eV": 0.16, "starts_tried": 14}, {"distance_Å": 1.1, "screening": 0.00614, "electrons": "33 σ, 34 π, 12 δ", "spin": 3, "S²": 3.76, "highest_filled_level_eV": -4.87, "dipole_D": -0.59, "next_configuration_eV": 0.67, "starts_tried": 18}, {"distance_Å": 1.2, "screening": 0.00439, "electrons": "34 σ, 33 π, 12 δ", "spin": 1, "S²": 0.76, "highest_filled_level_eV": -4.55, "dipole_D": -0.42, "spin_in_other_methods": {"Hartree–Fock": 3}, "next_configuration_eV": 0.19, "starts_tried": 18}, {"distance_Å": 1.3, "screening": 0.00315, "electrons": "34 σ, 34 π, 11 δ", "spin": 3, "S²": 3.76, "highest_filled_level_eV": -4.98, "dipole_D": 0.33, "spin_in_other_methods": {"LDA": 1, "ωB97M-V": 1, "MP2": 1, "CCSD(T)": 1}, "next_configuration_eV": 0.18, "starts_tried": 22}, {"distance_Å": 1.4, "screening": 0.00226, "electrons": "34 σ, 34 π, 11 δ", "spin": 3, "S²": 3.76, "highest_filled_level_eV": -4.77, "dipole_D": 0.39, "next_configuration_eV": 0.81, "starts_tried": 16}, {"distance_Å": 1.5, "screening": 0.00162, "electrons": "34 σ, 34 π, 11 δ", "spin": 3, "S²": 3.77, "highest_filled_level_eV": -4.23, "dipole_D": 0.32, "next_configuration_eV": 0.88, "starts_tried": 16}, {"distance_Å": 1.6, "screening": 0.00116, "electrons": "34 σ, 34 π, 11 δ", "spin": 3, "S²": 3.77, "highest_filled_level_eV": -3.84, "dipole_D": 0.18, "next_configuration_eV": 0.58, "starts_tried": 17}, {"distance_Å": 1.8, "screening": 0.0006, "electrons": "34 σ, 34 π, 11 δ", "spin": 3, "S²": 3.77, "highest_filled_level_eV": -3.33, "dipole_D": -0.13, "spin_in_other_methods": {"Hartree–Fock": 5}, "next_configuration_eV": 0.19, "starts_tried": 22}, {"distance_Å": 2.0, "screening": 0.000331, "electrons": "34 σ, 34 π, 11 δ", "spin": 3, "S²": 3.77, "highest_filled_level_eV": -3.02, "dipole_D": -0.4, "spin_in_other_methods": {"Hartree–Fock": 5, "MP2": 5}, "next_configuration_eV": 0.01, "starts_tried": 23}, {"distance_Å": 2.2, "screening": 0.000179, "electrons": "35 σ, 34 π, 10 δ", "spin": 5, "S²": 8.77, "highest_filled_level_eV": -3.78, "dipole_D": -3.57, "spin_in_other_methods": {"LDA": 3, "ωB97M-V": 3}, "next_configuration_eV": 0.2, "starts_tried": 21}, {"distance_Å": 2.4, "screening": 9.16e-05, "electrons": "35 σ, 34 π, 10 δ", "spin": 5, "S²": 8.77, "highest_filled_level_eV": -3.61, "dipole_D": -3.14, "next_configuration_eV": 0.14, "starts_tried": 21}, {"distance_Å": 2.6, "screening": 4.66e-05, "electrons": "35 σ, 34 π, 10 δ", "spin": 5, "S²": 8.77, "highest_filled_level_eV": -3.47, "dipole_D": -2.66, "next_configuration_eV": 0.13, "starts_tried": 20}, {"distance_Å": 2.8, "screening": 2.31e-05, "electrons": "35 σ, 34 π, 10 δ", "spin": 5, "S²": 8.76, "highest_filled_level_eV": -3.42, "dipole_D": -2.16, "next_configuration_eV": 0.13, "starts_tried": 19}, {"distance_Å": 3.0, "screening": 1.06e-05, "electrons": "35 σ, 34 π, 10 δ", "spin": 5, "S²": 8.76, "highest_filled_level_eV": -3.42, "dipole_D": -1.69, "next_configuration_eV": 0.13, "starts_tried": 20}]}, "convergence_with_the_basis": [{"distance_Å": 0.45, "r²SCAN_eV": {"double_zeta": 3276.9, "triple_zeta": 3256.7, "quadruple_zeta": 3253.8}, "triple_over_quadruple_in_%": 0.1}, {"distance_Å": 0.9, "r²SCAN_eV": {"double_zeta": 302.4, "triple_zeta": 301.1, "quadruple_zeta": 299.9}, "triple_over_quadruple_in_%": 0.4}, {"distance_Å": 1.4, "r²SCAN_eV": {"double_zeta": 36.37, "triple_zeta": 35.91, "quadruple_zeta": 35.75}, "triple_over_quadruple_in_%": 0.4}, {"distance_Å": 2.0, "r²SCAN_eV": {"double_zeta": 3.707, "triple_zeta": 3.686, "quadruple_zeta": 3.639}, "triple_over_quadruple_in_%": 1.3}], "against_VASP": {"about": "How close VASP's PAW files can come. These are other runs than those above: r²SCAN without spin and with Fermi smearing of 0.3 eV, for the pair and its atoms, so that both codes treat spin and occupations alike. The values are free energies. VASP had its PBE-made files, a cubic box of 11 Å and the stated cutoff. Its error is against PySCF with all electrons, and includes those of its frozen cores, its overlapping spheres, its cutoff and its box, and that of PySCF's basis. The box's reached 3.5% in tests with Cs, at 3 eV. VASP's error is given as a percentage only where the all-electron repulsion is over 3 eV. A null is a run that didn't converge or finish, as VASP's may not where its spheres overlap far.", "values": [{"distance_Å": 1.0, "all_electrons_eV": 190.0, "VASP_eV": {"Kr and Tc at 400 eV": 130.6, "Kr and Tc_pv at 400 eV": 181.2, "Kr_GW and Tc_sv_GW at 900 eV": 169.7}, "error_in_%": {"Kr and Tc at 400 eV": -31.3, "Kr and Tc_pv at 400 eV": -4.6, "Kr_GW and Tc_sv_GW at 900 eV": -10.7}}, {"distance_Å": 1.1, "all_electrons_eV": 121.8, "VASP_eV": {"Kr and Tc at 400 eV": 96.67, "Kr and Tc_pv at 400 eV": 125.0, "Kr_GW and Tc_sv_GW at 900 eV": 112.3}, "error_in_%": {"Kr and Tc at 400 eV": -20.6, "Kr and Tc_pv at 400 eV": 2.6, "Kr_GW and Tc_sv_GW at 900 eV": -7.8}}, {"distance_Å": 1.2, "all_electrons_eV": 78.58, "VASP_eV": {"Kr and Tc at 400 eV": 70.9, "Kr and Tc_pv at 400 eV": 85.3, "Kr_GW and Tc_sv_GW at 900 eV": 74.31}, "error_in_%": {"Kr and Tc at 400 eV": -9.8, "Kr and Tc_pv at 400 eV": 8.6, "Kr_GW and Tc_sv_GW at 900 eV": -5.4}}, {"distance_Å": 1.3, "all_electrons_eV": 51.19, "VASP_eV": {"Kr and Tc at 400 eV": 50.05, "Kr and Tc_pv at 400 eV": 56.74, "Kr_GW and Tc_sv_GW at 900 eV": 49.3}, "error_in_%": {"Kr and Tc at 400 eV": -2.2, "Kr and Tc_pv at 400 eV": 10.8, "Kr_GW and Tc_sv_GW at 900 eV": -3.7}}, {"distance_Å": 1.4, "all_electrons_eV": 33.51, "VASP_eV": {"Kr and Tc at 400 eV": 34.06, "Kr and Tc_pv at 400 eV": 36.93, "Kr_GW and Tc_sv_GW at 900 eV": 32.78}, "error_in_%": {"Kr and Tc at 400 eV": 1.7, "Kr and Tc_pv at 400 eV": 10.2, "Kr_GW and Tc_sv_GW at 900 eV": -2.2}}, {"distance_Å": 1.5, "all_electrons_eV": 21.86, "VASP_eV": {"Kr and Tc at 400 eV": 22.54, "Kr and Tc_pv at 400 eV": 23.62, "Kr_GW and Tc_sv_GW at 900 eV": 21.68}, "error_in_%": {"Kr and Tc at 400 eV": 3.1, "Kr and Tc_pv at 400 eV": 8.0, "Kr_GW and Tc_sv_GW at 900 eV": -0.8}}, {"distance_Å": 1.6, "all_electrons_eV": 14.11, "VASP_eV": {"Kr and Tc at 400 eV": 14.6, "Kr and Tc_pv at 400 eV": 14.91, "Kr_GW and Tc_sv_GW at 900 eV": 14.15}, "error_in_%": {"Kr and Tc at 400 eV": 3.4, "Kr and Tc_pv at 400 eV": 5.6, "Kr_GW and Tc_sv_GW at 900 eV": 0.2}}, {"distance_Å": 1.8, "all_electrons_eV": 5.508, "VASP_eV": {"Kr and Tc at 400 eV": 5.742, "Kr and Tc_pv at 400 eV": 5.662, "Kr_GW and Tc_sv_GW at 900 eV": 5.563}, "error_in_%": {"Kr and Tc at 400 eV": 4.2, "Kr and Tc_pv at 400 eV": 2.8, "Kr_GW and Tc_sv_GW at 900 eV": 1.0}}, {"distance_Å": 2.0, "all_electrons_eV": 1.8, "VASP_eV": {"Kr and Tc at 400 eV": 1.925, "Kr and Tc_pv at 400 eV": 1.851, "Kr_GW and Tc_sv_GW at 900 eV": 1.81}}, {"distance_Å": 2.2, "all_electrons_eV": 0.339, "VASP_eV": {"Kr and Tc at 400 eV": 0.392, "Kr and Tc_pv at 400 eV": 0.363, "Kr_GW and Tc_sv_GW at 900 eV": 0.336}}]}, "notes_on_the_results": {"doubts": ["r²SCAN's lowest free Tc atom has a hybrid of s and dz², where Hartree–Fock's and CCSD(T)'s is d⁵s². So their curves end in unlike atoms, and r²SCAN's last few eV are less sure, as are the formulas' errors against them.", "At 2 Å a coupled-cluster amplitude is over 0.25, so one determinant describes the pair poorly, and MP2 and CCSD(T) are less sure there."]}, "run_times": ["a free atom's levels in PySCF, in r²SCAN and then Hartree–Fock, to choose its frozen core, 2 runs (1 atoms): 3 to 6 s each on 16 vCPUs (AMD EPYC, Intel Xeon).", "all-electron runs of a free atom in PySCF: a search of its configurations in r²SCAN, and then LDA, PBE0, ωB97M-V, Hartree–Fock, MP2 and CCSD(T), 2 runs (1 atoms): 10 to 128 s each on 16 vCPUs (AMD EPYC).", "all-electron runs of the pair at each distance in PySCF: a search of its configurations in r²SCAN, and then LDA, PBE0, ωB97M-V, Hartree–Fock, MP2 and CCSD(T) (2 atoms): 5,615 s on 32 vCPUs (AMD EPYC).", "a search of the pair's configurations, in all-electron Hartree–Fock in PySCF (2 atoms): 3,943 s on 16 vCPUs (Intel Xeon).", "all-electron runs of a free atom in PySCF, from each high-spin filling of its s and d orbitals: r²SCAN, LDA, PBE0, ωB97M-V, Hartree–Fock, MP2 and CCSD(T) (1 atoms): 650 s on 16 vCPUs (Intel Xeon).", "all-electron runs of the pair in PySCF, in each method, from its free atoms' Hartree–Fock orbitals (2 atoms): 1,574 s on 16 vCPUs (Intel Xeon).", "all-electron r²SCAN single points without spin in PySCF, of the pair and its atoms (2 atoms): 157 s on 16 vCPUs (AMD EPYC)."]}